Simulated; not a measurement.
{"formula": "Ba3Ca2Ge2N6", "space_group": "C2/c", "property": "spin–orbit splittings at the band edges", "method": {"name": "r²SCAN with spin–orbit coupling", "program": "dft", "known_error": "In our tests on 11 semiconductors with no atom heavier than tellurium, r²SCAN's split-off energies were typically 5% under the measured ones (in Carrier and Wei, arXiv:cond-mat/0403409), while its gaps are usually too narrow, and its spin splittings have had only one test against measurement (Sakano et al., arXiv:1205.3005)."}, "notes": ["The bands, and so the gap, were made self-consistent with spin–orbit coupling, with no atom moved.", "The crystal has an inversion, which with time reversal keeps every level twofold, so no band's spins are split.", "Coordinates of k are in the reciprocal axes of the conventional cell.", "The remaining notes are on the crystal's structure and ground state.", "The gap in r²SCAN is typically 20 to 30% too narrow, by our tests."], "structure": {"cell": {"a": 10.241, "b": 6.894, "c": 13.647, "beta": 101.2}, "sites": [["Ba", "4e", 0, 0.1021, 0.25], ["Ba", "8f", 0.0571, 0.2373, 0.992], ["Ca", "8f", 0.152, 0.4325, 0.7187], ["Ge", "8f", 0.2194, 0.3584, 0.4181], ["N", "8f", 0.0547, 0.4653, 0.3682], ["N", "8f", 0.164, 0.0957, 0.6673], ["N", "8f", 0.2088, 0.081, 0.4432]], "relaxed_in": "r²SCAN", "starting_structure": "a guess, made by putting other elements into another crystal's structure, and relaxing or resizing it with learned potentials"}, "values": {"r²SCAN_gap_without_the_coupling_eV": 1.97, "r²SCAN_gap_with_the_coupling_eV": 1.97, "valence_top_at": "zone-boundary point k = (1, 0, 0)", "conduction_bottom_at": "Γ", "valence_spin_splitting_meV": 0, "valence_spin_splitting_coefficient_α_eV_Å": 0, "conduction_spin_splitting_meV": 0, "conduction_spin_splitting_coefficient_α_eV_Å": 0}, "ground_state": {"method": "r²SCAN", "program": "dft", "energy_above_hull_meV_per_atom": 0, "magnetic_order": "none"}, "notes_on_the_results": {"notes": ["Without the coupling, neither edge is a threefold level that lies clear of the other bands, so no split-off energy is given."]}, "run_times": {"this_property": ["r²SCAN+SOC single point with band energies (26 atoms, 24 k-points, with a search for the band edges over many further k-points): 33 s on 16 vCPUs (AMD EPYC)."]}}